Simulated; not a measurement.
{"material": "A free film of monoclinic (P2₁/c) HfO2 with (111) faces, 5 layers of cations thick, at its crystal's own lattice, with 4 × (HF taken up) on each face of the cell", "series": ["A free film of monoclinic (P2₁/c) HfO2 with (111) faces, 5 layers of cations thick, at its crystal's own lattice, with both faces ended alike. What changes is the ending.", "A free film of HfO2 with faces that come from the fluorite cube's {111}, 5 layers of cations thick, at its crystal's own lattice, with 4 × (HF taken up) on each face of the cell. What changes is the phase and its face.", "A free film of monoclinic (P2₁/c) HfO2 with (111) faces, 5 layers of cations thick, at its crystal's own lattice, with n × (HF taken up) on each face of the cell. What changes is the number n.", "A free film of a compound in the phase monoclinic (P2₁/c) with (111) faces, 5 layers of cations thick, at its crystal's own lattice, with 4 × (HF taken up) on each face of the cell. What changes is the compound."], "method": "Plane-wave PAW DFT in VASP 6.6.1, with static nuclei and a 600 eV cutoff, on a neutral periodic film of Hf20O40F8H8 with 14 Å of vacuum and a dipole correction. It was cut from the crystal's r²SCAN+rVV10 structure (indexed on a cell of 5.087, 5.183 and 5.249 Å at 90.0°, 99.3° and 90.0°), with a face of 7.262 × 7.377 Å at 114.9°. Energies are on a 1×2 k-mesh that is shifted off Γ. Levels are on a 2×2 one with Γ, which can miss a band's edge, and so are HSE06's energies, as differences from r²SCAN+rVV10's. One-shot HSE06 is HSE06's energy and levels on r²SCAN+rVV10's orbitals, without self-consistency. There is no vibrational energy, substrate or electrode. The learned potential PET-MAD, with an electrostatic term of ours, relaxed 1398 arrangements of a face on 3 cuts of the crystal, with the inside held, and then 80 whole films. It also relaxed 1 start made from the forms that like films take at another thickness or strain, in a smaller cell or in a like compound. With steps from PET-MAD, r²SCAN+rVV10 relaxed 3 structures, and this is the lowest that keeps the phase. The others ended +0.04 and +0.08 eV from it. No larger cell was searched, and no other phase unless this film or a like one fell into it. Every atom was free, with no symmetry. The other functionals' values are single points on that structure and on its crystal's. By our own marks, a film keeps its phase if at most a twentieth of its middle layers' bonds break, as few are new, and as vectors they lie within 0.42 Å of the crystal's on average. A bond that moves by over 1.2 Å counts as broken.", "known_errors": ["We have no measured energy for this sort of ending.", "The crystals' ionisation energies in HSE06, one-shot or self-consistent, against 9 from photoemission on oxides and GaN: 7% off on average (our mark is 10%), and 3 are too large in size; the changes between them are 71% off (mark 50%), and 24 of 27 go the right way. This missed our marks.", "A search with twice the effort, from another seed, found a lower form, by over 0.02 J/m², in 3 of 34 films with an ending or moved ions that keep their phase. The largest gain was 0.09 J/m², or 8% of their mean surface energy.", "The records give the forms so found, but a film with no such start may have missed as much.", "With hydrogen on the faces, the levels depend on which of several nearly tied arrangements is lowest. In 33 of our first 94 watered films with several forms, those within 0.1 eV of each other differed by over 0.5 eV in the vacuum's step, and by up to 1.9 eV, or 30% of an ionisation energy.", "In PBEsol, Quantum ESPRESSO's energies for each area differ from VASP's by 1.1% on average, in 82 of our bare films.", "On average over the 348 of our bare HfO2 films that had both, one-shot HSE06 differs from self-consistent HSE06 by 0.3% in the energy for each area, +0.05 eV (+0.6%) in the ionisation energy and +0.13 eV (+2.5%) in the gap.", "Another code, our DFT code, with its own PAW files, puts the polar, antipolar and tetragonal crystals' r²SCAN+rVV10 energies over the monoclinic's within 2.1 meV per cation of VASP's, and within 3.5%."], "thickness_at_the_crystal's_density_nm": 1.41, "r²SCAN+rVV10_phase": "Of the 56 bonds that its middle has as cut, it has broken 0, and it has made 0 new. As vectors they lie 0.02 Å from the crystal's. The coordination there is 6.8. So it keeps its phase.", "energies": {"about": "The film's energy over that of its crystal and the gases, for the area of its two faces, so it's their mean. The cell takes up 8 HF, as free molecules at 0 K.", "surface_energy_J_per_m2": {"r²SCAN+rVV10": -0.838, "r²SCAN": -0.916, "PBEsol": -0.831, "LDA": -1.094, "one-shot HSE06": -0.777}, "the_compound's_usual_phase": "monoclinic (P2₁/c)", "the_film's_energy_over_that_phase's_crystal_and_the_gases_meV_per_cation": {"r²SCAN+rVV10": -254.0, "r²SCAN": -277.9, "PBEsol": -252.1, "LDA": -331.9, "one-shot HSE06": -235.5}, "coverage": "8.23 × (HF taken up) per nm²", "energy_of_the_change_from_the_bare_film_eV": {"for": "each (HF taken up)", "r²SCAN+rVV10": -1.947, "r²SCAN": -1.822, "PBEsol": -1.693, "LDA": -2.076, "one-shot HSE06": -1.613, "methods_agree_on_the_sign": "yes"}}, "r²SCAN+rVV10_stress": {"about": "The film's stress beyond its crystal's, as the mean of its two faces. It's positive where a face would shrink, and x is along the cell's first axis.", "surface_stress_N_per_m": {"xx": -1.35, "yy": -0.36, "xy": -0.11}}, "levels_eV": {"the_top's_vacuum_over_the_bottom's": {"r²SCAN+rVV10": 0.0, "r²SCAN": 0.0, "PBEsol": 0.0, "LDA": 0.0}, "about_the_edges": "Against the vacuum beside each face. The film's own edges are its last filled and first empty levels, wherever in the film they lie. The crystal's edges are those of the bulk, placed by the mean potential at the middle layers' cations, so they leave out surface states and confinement.", "the_film's_own_edges": {"r²SCAN+rVV10": {"top": {"ionisation_energy": 7.84, "electron_affinity": 3.17}, "bottom": {"ionisation_energy": 7.84, "electron_affinity": 3.17}, "gap": 4.67}, "one-shot HSE06": {"top": {"ionisation_energy": 8.58, "electron_affinity": 2.7}, "bottom": {"ionisation_energy": 8.58, "electron_affinity": 2.7}, "gap": 5.88}}, "the_crystal's_edges": {"r²SCAN+rVV10": {"top": {"ionisation_energy": 7.84, "electron_affinity": 3.29}, "bottom": {"ionisation_energy": 7.84, "electron_affinity": 3.28}, "gap": 4.56}, "one-shot HSE06": {"top": {"ionisation_energy": 8.58, "electron_affinity": 2.82}, "bottom": {"ionisation_energy": 8.58, "electron_affinity": 2.82}, "gap": 5.75}}, "change_in_the_crystal's_ionisation_energy_from_the_bare_film_as_the_faces'_mean": {"r²SCAN+rVV10": 0.48, "one-shot HSE06": 0.48, "methods_agree_on_the_sign": "yes"}}, "r²SCAN+rVV10_structure": {"about": "Coordinations are Hoppe's effective ones, with their weighted bond lengths. An anion's charge is Bader's, with its hydrogens'. A face's anions are those down to 1.2 Å under its outer layer of cations.", "space_group_within_0.05_A": "P-1", "its_cut_leaves_two_like_faces": true, "the_crystal": {"coordination": 6.8, "bond_A": 2.125, "bader_charge_e": 2.65, "anions": ["4 O on 3 cations at 2.08 Å, -1.30 e", "4 O on 4 cations at 2.19 Å, -1.35 e"]}, "layers_of_cations_from_the_top": {"coordination": [6.6, 6.7, 6.8, 6.7, 6.6], "bond_A": [2.098, 2.126, 2.126, 2.126, 2.098], "bader_charge_e": [2.69, 2.65, 2.66, 2.65, 2.69]}, "spacings_between_them_A": [2.811, 2.815, 2.815, 2.811], "their_changes_from_the_crystal's_percent": [0.0, 0.2, 0.2, 0.0], "each_face's_anions_and_any_foreign_ones_inside": {"top": ["3 F on 1 cation at 1.99 Å, -0.74 e", "1 F on 2 cations at 2.07 Å, -0.76 e", "3 O on 3 cations at 2.07 Å, -1.29 e", "2 O on 4 cations at 2.18 Å, -1.34 e", "1 OH on 2 cations at 2.12 Å, -0.64 e", "1 OH on 3 cations at 2.25 Å, -0.67 e", "1 OH2 on 1 cation at 2.17 Å, +0.06 e"], "bottom": ["3 F on 1 cation at 1.99 Å, -0.74 e", "1 F on 2 cations at 2.07 Å, -0.76 e", "3 O on 3 cations at 2.07 Å, -1.29 e", "2 O on 4 cations at 2.18 Å, -1.34 e", "1 OH on 2 cations at 2.12 Å, -0.64 e", "1 OH on 3 cations at 2.25 Å, -0.67 e", "1 OH2 on 1 cation at 2.17 Å, +0.06 e"]}, "cell_A": [[7.262, 0.0, 0.0], [-3.105, 6.691, 0.0], [0.0, 0.0, 29.3]], "fractional_positions": {"F": "0.7996 0.0130 0.7614; 0.2358 0.8492 0.7579; 0.7190 0.4825 0.7492; 0.5437 0.0439 0.7094; 0.0182 0.1069 0.2906; 0.8429 0.6682 0.2508; 0.3260 0.3015 0.2421; 0.7621 0.1376 0.2386", "H": "0.5665 0.6782 0.7592; 0.9883 0.3531 0.7576; 0.3804 0.7481 0.7567; 0.4454 0.2988 0.7519; 0.1166 0.8519 0.2481; 0.1814 0.4026 0.2433; 0.5736 0.7976 0.2424; 0.9954 0.4725 0.2408", "O": "0.4375 0.6543 0.7451; 0.3253 0.2495 0.7327; 0.0007 0.3648 0.7248; 0.9377 0.8414 0.7019; 0.1832 0.6786 0.6736; 0.5739 0.5134 0.6671; 0.1244 0.1758 0.6616; 0.7993 0.2828 0.6512; 0.6776 0.9007 0.6388; 0.3453 0.0139 0.6280; 0.9000 0.6644 0.6188; 0.2979 0.5001 0.6132; 0.5392 0.3361 0.5785; 0.9341 0.1642 0.5719; 0.4873 0.8266 0.5644; 0.1493 0.9331 0.5542; 0.0537 0.5597 0.5406; 0.7150 0.6704 0.5316; 0.2620 0.3219 0.5245; 0.6611 0.1598 0.5183; 0.9008 0.9908 0.4817; 0.2998 0.8288 0.4755; 0.8469 0.4803 0.4684; 0.5082 0.5910 0.4594; 0.4125 0.2175 0.4458; 0.0746 0.3240 0.4356; 0.6278 0.9864 0.4281; 0.0227 0.8146 0.4215; 0.2640 0.6505 0.3868; 0.6619 0.4862 0.3812; 0.2166 0.1368 0.3720; 0.8842 0.2499 0.3613; 0.7626 0.8678 0.3488; 0.4374 0.9748 0.3384; 0.9879 0.6371 0.3329; 0.3787 0.4721 0.3264; 0.6242 0.3093 0.2981; 0.5612 0.7858 0.2753; 0.2367 0.9012 0.2673; 0.1243 0.4964 0.2549", "Hf": "0.2434 0.9814 0.6973; 0.8292 0.0586 0.6953; 0.8537 0.5403 0.6883; 0.2947 0.4641 0.6872; 0.6238 0.6485 0.6010; 0.1849 0.7190 0.5980; 0.6536 0.1213 0.5951; 0.2152 0.1900 0.5902; 0.9824 0.3004 0.5051; 0.5483 0.3765 0.5029; 0.0136 0.7741 0.4971; 0.5795 0.8502 0.4949; 0.3467 0.9606 0.4098; 0.9083 0.0293 0.4049; 0.3770 0.4317 0.4020; 0.9381 0.5022 0.3990; 0.2672 0.6866 0.3128; 0.7082 0.6103 0.3117; 0.7326 0.0920 0.3047; 0.3184 0.1693 0.3027"}}, "run_times": ["a crystal's r²SCAN+rVV10 relaxation in VASP, with steps from PET-MAD (12 atoms): 473 s on 16 vCPUs (AMD EPYC).", "a search of the faces with the learned potential PET-MAD, 7 runs (60 to 76 atoms): 140 to 1,163 s each on 16 vCPUs (AMD EPYC, Intel Xeon).", "a film's r²SCAN+rVV10 relaxation in VASP, with steps from PET-MAD, 4 runs (60 to 76 atoms): 998 to 1,801 s each on 16 vCPUs (AMD EPYC).", "relaxations with the learned potential PET-MAD, 4 runs (60 to 76 atoms): 37 to 60 s each on 8 vCPUs (AMD EPYC).", "a film's single points in VASP, in r²SCAN+rVV10, r²SCAN, PBEsol and the LDA, with Bader's charges by critic2, 2 runs (60 to 76 atoms): 888 to 1,620 s each on 16 vCPUs (AMD EPYC).", "a film's one-shot HSE06 single point in VASP, after one in r²SCAN+rVV10 (76 atoms): 893 s on 32 vCPUs (AMD EPYC).", "a crystal's single points in VASP, in r²SCAN+rVV10, r²SCAN, PBEsol and the LDA, with Bader's charges by critic2 (12 atoms): 330 s on 8 vCPUs (AMD EPYC).", "a crystal's one-shot HSE06 single point in VASP, after one in r²SCAN+rVV10, 2 runs (12 atoms): 135 to 345 s each on 8 vCPUs (AMD EPYC).", "a crystal's single points in VASP, in r²SCAN+rVV10, r²SCAN, PBEsol and the LDA, with Bader's charges by critic2 (12 atoms): 176 s on 16 vCPUs (AMD EPYC).", "a film's one-shot HSE06 single point in VASP, after one in r²SCAN+rVV10 (60 atoms): 1,817 s on 16 vCPUs (AMD EPYC).", "a molecule's r²SCAN+rVV10 relaxation in VASP, and its single points in the other functionals (2 atoms): 496 s on 16 vCPUs (AMD EPYC)."]}